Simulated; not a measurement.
{"formula": "C13H8N2O5", "space_group": "Fdd2", "property": "spin–orbit splittings at the band edges", "method": {"name": "r²SCAN with spin–orbit coupling", "program": "dft", "known_error": "In our tests on 11 semiconductors with no atom heavier than tellurium, r²SCAN's split-off energies were typically 5% under the measured ones (in Carrier and Wei, arXiv:cond-mat/0403409), while its gaps are usually too narrow, and its spin splittings have had only one test against measurement (Sakano et al., arXiv:1205.3005)."}, "notes": ["The bands, and so the gap, were made self-consistent with spin–orbit coupling, with no atom moved.", "Coordinates of k are in the reciprocal axes of the conventional cell.", "The remaining notes are on the crystal's structure and ground state.", "In a crystal of molecules, the gap in r²SCAN+rVV10 was typically 35 to 45% narrower than by G₀W₀ in our tests."], "structure": {"cell": {"a": 12.626, "b": 30.097, "c": 6.008}, "sites": [["C", "8a", 0, 0, 0], ["C", "16b", -0.0038, 0.1833, 0.5656], ["C", "16b", 0.0287, 0.1694, 0.3557], ["C", "16b", 0.0471, 0.2167, 0.6827], ["C", "16b", 0.0841, 0.4753, 0.6218], ["C", "16b", 0.118, 0.4881, 0.8337], ["C", "16b", 0.1144, 0.1906, 0.26], ["H", "16b", -0.0116, 0.1425, 0.2713], ["H", "16b", 0.0204, 0.2258, 0.8472], ["H", "16b", 0.0806, 0.0154, 0.4202], ["H", "16b", 0.1079, 0.4307, 0.3467], ["O", "8a", 0, 0, 0.7961], ["O", "16b", 0.1144, 0.3297, 0.365], ["O", "16b", 0.1052, 0.1155, 0.8094], ["N", "16b", 0.0938, 0.3389, 0.1709]], "relaxed_in": "r²SCAN+rVV10", "starting_structure": "a measured one from the Crystallography Open Database"}, "values": {"r²SCAN_gap_without_the_coupling_eV": 2.4, "r²SCAN_gap_with_the_coupling_eV": 2.4, "valence_top_at": "near k = (0.45, 0.39, 0.01)", "conduction_bottom_at": "Γ", "valence_spin_splitting_meV": 0, "conduction_spin_splitting_meV": 0, "conduction_spin_splitting_coefficient_α_eV_Å": "under 0.05"}, "ground_state": {"method": "r²SCAN+rVV10", "program": "dft", "energy_above_hull_meV_per_atom": 473, "magnetic_order": "none"}, "notes_on_the_results": {"notes": ["Without the coupling, neither edge is a threefold level that lies clear of the other bands, so no split-off energy is given.", "Spins at the valence edge: the band's two branches lie within 1 meV of each other. The edge is a valley away from the k-points at which time reversal makes them meet, so it has no linear coefficient.", "Spins at the conduction edge: the band's two branches lie within 1 meV of each other. Near Γ they have no splitting that is linear in k, or one with a coefficient under 0.05 eV Å.", "The remaining notes are on the crystal's structure and ground state.", "Its volume ends 6% smaller than in the measured structure from which it began. The calculation leaves out thermal and zero-point expansion."]}, "run_times": {"this_property": ["r²SCAN single point (56 atoms, 20 k-points): 42 s on 4 vCPUs (Intel Xeon).", "r²SCAN single point (56 atoms, 80 k-points): 32 s on 16 vCPUs (Intel Xeon).", "r²SCAN single point with band energies, 2 runs (56 atoms, 20 k-points): 20 s (bands at 11 k-points) and 37 s (bands at 33 k-points) on 16 vCPUs (Intel Xeon).", "r²SCAN+SOC single point with band energies (56 atoms, 20 k-points, with a search for the band edges over many further k-points): 2.5 min on 16 vCPUs (Intel Xeon).", "Together these used 67 vCPU-minutes."]}}